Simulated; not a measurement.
{"formula": "CaMg(CO3)2", "space_group": "R-3", "property": "the elastic constants, and the bulk, shear and Young's moduli", "method": {"name": "small strains, starting from the crystal as relaxed in MS2", "program": "VASP 6.6.1", "run_in": "MS2", "as_run": ["VASP strained the relaxed crystal, in MS2."], "by_quantity": ["bulk modulus: MS2, Hill's mean"], "in_general": "The cell is strained slightly along each independent direction, its atoms are relaxed, and the elastic constants are read from the stresses, in the ground state's own method and magnetic order. The moduli are Hill's means for a dense polycrystal at 0 K. They say how a perfect crystal gives at first, and nothing of when it yields or breaks. Our DFT code, VASP or ABINIT gives the forces and stresses, and our own scripts fit the constants to them. Outside our DFT code they also relax the atoms, and they correct VASP's stress for its cutoff."}, "notes": ["VASP strained the relaxed crystal, in MS2."], "structure": {"cell": {"a": 4.808, "c": 15.984}, "sites": [["Ca", "3a", 0, 0, 0], ["Mg", "3b", 0, 0, 0.5], ["C", "6c", 0, 0, 0.2423], ["O", "18f", 0.0348, 0.2831, 0.2435]], "relaxed_in": "MS2", "starting_structure": "a measured one from the Crystallography Open Database"}, "values": {"bulk_modulus_in_GPa": 97, "shear_modulus_in_GPa": 47, "Young's_modulus_in_GPa": 122}, "notes_on_the_results": {"notes": ["Elastic constants in GPa (atoms relaxed under strains of about 1%, x along a and y in the plane of a and b): C₁₁ = 210, C₁₂ = 69.4, C₁₃ = 60.6, C₃₃ = 113, C₄₄ = 41.4, C₁₄ = 20.3, C₁₅ = −13.7.", "A polycrystal, by Hill's mean: bulk modulus 96.9 GPa, shear modulus 47.3 GPa, Young's modulus 122 GPa, Poisson's ratio 0.29."]}, "run_times": {"this_calculation": ["The learned potential PET-OMat, finite-difference Hessian to precondition DFT's relaxation, 5 runs (10 atoms): 9 to 11 s each on 4 vCPUs (AMD EPYC), summing to 50 s.", "VASP, MS2 relaxation in a fixed cell for the elastic constants, 5 runs (10 atoms, 196 k-points): from 66 s (2 steps) to 4.8 min (3 steps) on 16 vCPUs, summing to 16 min.", "Together these used 4.2 vCPU-hours."]}}